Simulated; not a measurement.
{"material": "amorphous SiO₂/largely crystalline HfO₂ with an oxide layer of 75% Y and 25% Tl", "family": "dipole layers between amorphous silica and largely crystalline hafnia", "design": {"dopant": "Tl", "codopant": "Y", "share": 75}, "added_cations_1e14_per_cm2": {"Tl": 1.81, "Y": 5.44}, "method": "Learned potentials made this structure. NEP89 quenched the two films, and PET-MAD relaxed them, and then, with every mass set to 25 u, melted the middle of the stack at 5000 K, held it at 3200 K for 4.5 ps, cooled it to 1400 K in 9 ps and then to 100 K, and relaxed it. r²SCAN at 500 eV (PAW, Γ point, dipole correction) then relaxed it for up to 12 steps, towards 0.12 eV/Å. Atoms tagged 0 stayed where the potentials put them, and those tagged 2 moved as one body. The undoped stacks' and crystalline oxides' values were calculated beforehand in the DFT code, with the same PAW files. A threshold shift is the vacuum step of a blank, which is the same stack with a layer of HfO₂, less this stack's.", "check_against_measurements": "This method missed its check: for six elements, differences between mean shifts were 0.32 V off, where 0.25 was allowed and predicting no change gives 0.44. That supports a large change's direction, and not its size. The other quantities are unchecked. No measured shift was compared for Tl. Measured with Y alone, in other stacks: −0.14 V for 0.1 nm of its oxide, and −0.22 V for 0.7 nm (Zheng et al., IEEE Transactions on Electron Devices, 2022).", "limits": "There is no silicon channel, gate metal or fixed charge, and the layer was put at the interface by hand. The potentials have no explicit long-range electrostatics. PET-MAD's energies favour large dipoles more than r²SCAN's do, so it probably exaggerates differences between layers. The slab's free faces can set its gap. The melt's height is fixed by an assumed volume for each oxide, which the added thickness mostly repeats.", "note": "This is one small glass. Its step scatters from glass to glass by 0.6 to 1.2 V, depending on the layer, so only the mean of many is a prediction. A state's shares are as the DFT code divides it among the atoms, and another division would give other shares.", "zero_of_the_shifts": "The blank only adds HfO₂ to HfO₂, which should shift nothing, yet its vacuum step lies 0.26 ± 0.05 V from that of the stack with no layer, for an unknown cause. So the zero of these shifts is unsure by about that much, and those from the blank were mostly more negative than the measured ones.", "threshold_shift_of_all_cells_V": {"mean": -0.614, "standard_error": 0.071, "cells": 126, "mean_from_the_stack_with_no_layer": -0.345}, "r2SCAN": {"vacuum_step_hafnia_less_silica_eV": -0.53, "slab_gap_eV": 4.114, "highest_filled_state_shares": {"O": 0.95, "Si": 0.0, "Hf": 0.04, "Y": 0.0, "Tl": 0.0}, "lowest_empty_state_shares": {"O": 0.52, "Si": 0.07, "Hf": 0.07, "Y": 0.09, "Tl": 0.24}, "threshold_shift_V": -1.414, "largest_force_left_eV_per_angstrom": 0.099, "dopants": {"Tl": {"effective_coordination_number": 3.28, "oxygen_bond_angstrom": 2.623, "share_of_its_oxygens_on_Si": 0.38, "share_of_its_oxygens_on_Hf": 0.62}, "Y": {"effective_coordination_number": 4.98, "oxygen_bond_angstrom": 2.23, "share_of_its_oxygens_on_Si": 0.32, "share_of_its_oxygens_on_Hf": 0.64}}, "Si_O_Si_bridges": 44, "oxygens_on_one_Si": 8, "O_O_bonds": 0}, "structure_from_the_learned_potentials": {"cell_angstrom": [10.5, 10.5, 29.0], "elements": "O O O O O Si Si O Si Si Si Si O O O O O O Si O O O Si O Si Si O Si Si O O O O O O Si O O O O Si O O O O Si Si Si O O O Si Si Si O O O O O O O Si O O O Si O O Si Si O O Hf Hf O Hf Hf O Hf O O O O O Hf O O O O Hf O O Hf Hf Hf Hf Hf O Hf O O Hf Hf O O O O O O O O Hf O O Hf O Hf O O O O O Hf O O Hf O O O O O Hf O O O O Hf O Hf O O O Hf O O Y Y O Tl Y O O O O O Y O O Y Tl O Y", "tags": "111000101010110100111100010011000101110011101011010100111101110001110000212121122211121111122121111122212111222222222221211111122122211121121222111111111111111111", "positions_angstrom": [[7.299, 0.632, 9.857], [1.434, 7.681, 9.833], [10.344, 8.231, 12.355], [3.056, 2.138, 5.179], [9.836, 2.84, 7.472], [6.588, 8.017, 8.429], [9.447, 6.837, 12.048], [6.633, 6.939, 7.225], [2.85, 8.23, 9.244], [5.746, 5.693, 6.737], [4.421, 5.689, 13.235], [9.728, 3.36, 5.918], [9.361, 9.66, 10.356], [3.938, 3.335, 11.61], [7.892, 8.933, 8.274], [4.814, 0.343, 10.852], [4.562, 0.267, 6.346], [6.863, 2.815, 7.412], [6.353, 7.366, 11.485], [1.98, 5.045, 10.44], [9.378, 2.419, 11.588], [6.432, 7.338, 9.872], [1.737, 2.535, 6.013], [1.404, 1.349, 7.089], [3.181, 6.99, 6.592], [0.904, 6.134, 9.864], [0.522, 5.616, 8.421], [4.098, 9.515, 7.213], [9.827, 9.78, 11.912], [4.026, 2.045, 14.008], [2.936, 9.624, 8.365], [5.341, 8.984, 8.102], [10.031, 4.957, 6.043], [0.596, 0.392, 11.901], [1.696, 6.51, 6.191], [0.32, 1.92, 11.184], [3.78, 8.4, 10.54], [1.582, 9.437, 14.944], [3.284, 7.019, 8.227], [5.412, 4.876, 8.098], [4.865, 2.86, 12.894], [0.568, 1.751, 9.587], [5.361, 6.189, 11.996], [1.871, 3.975, 6.781], [4.106, 6.852, 14.284], [6.883, 3.196, 5.817], [2.514, 4.118, 11.65], [9.597, 5.935, 14.827], [3.531, 8.483, 6.09], [1.471, 2.884, 11.889], [0.426, 2.668, 5.057], [4.367, 9.469, 11.626], [5.512, 3.273, 8.212], [0.095, 1.511, 8.044], [10.028, 6.18, 10.705], [7.883, 7.197, 11.996], [3.273, 9.608, 12.795], [9.696, 5.73, 13.194], [6.562, 4.777, 5.688], [6.179, 2.09, 12.159], [8.733, 10.255, 12.956], [8.473, 10.209, 9.108], [9.449, 0.382, 7.947], [4.343, 6.039, 6.012], [8.344, 2.953, 5.21], [6.041, 1.388, 10.612], [5.622, 2.641, 9.681], [5.782, 8.765, 12.087], [0.892, 5.282, 6.883], [4.426, 1.811, 5.97], [4.299, 2.592, 7.393], [5.72, 2.302, 5.122], [7.439, 1.786, 23.513], [0.459, 2.76, 19.84], [2.186, 0.642, 23.932], [0.527, 8.113, 19.779], [3.939, 1.793, 23.512], [5.679, 9.421, 20.26], [9.19, 0.189, 18.69], [2.183, 5.896, 23.94], [0.436, 3.046, 21.934], [9.186, 8.336, 23.882], [5.61, 6.986, 19.991], [5.169, 4.292, 13.694], [4.008, 2.726, 19.827], [5.691, 0.642, 23.936], [0.351, 4.121, 18.355], [0.271, 6.989, 15.114], [9.23, 1.646, 20.15], [7.502, 2.771, 19.761], [5.75, 1.716, 20.071], [0.434, 5.571, 22.126], [3.934, 7.046, 23.51], [2.239, 0.366, 18.099], [9.187, 9.704, 22.403], [5.536, 5.535, 18.57], [7.406, 8.012, 19.812], [2.284, 1.411, 16.275], [9.259, 5.52, 18.752], [9.237, 9.463, 20.285], [9.184, 5.894, 23.943], [0.436, 1.789, 23.513], [5.688, 9.707, 22.407], [0.225, 1.516, 18.068], [5.686, 5.898, 23.939], [2.184, 6.899, 19.985], [7.595, 1.383, 18.224], [2.132, 4.173, 20.236], [7.439, 0.321, 22.115], [5.686, 3.084, 23.887], [9.187, 3.081, 23.895], [2.186, 9.71, 22.404], [2.183, 8.337, 23.876], [0.435, 8.297, 21.923], [7.437, 7.043, 23.512], [0.435, 0.324, 22.117], [9.186, 4.453, 22.421], [7.446, 3.044, 21.934], [5.682, 8.338, 23.882], [3.765, 9.496, 18.181], [3.937, 8.298, 21.924], [2.244, 4.374, 16.521], [2.156, 5.397, 18.479], [0.413, 6.63, 18.225], [5.847, 4.234, 20.15], [7.512, 4.336, 16.071], [7.437, 6.46, 18.289], [7.441, 8.293, 21.926], [3.935, 5.57, 22.127], [2.221, 1.634, 19.714], [3.94, 0.324, 22.12], [5.686, 4.458, 22.418], [2.188, 3.084, 23.887], [7.604, 9.288, 18.273], [9.166, 4.207, 20.303], [7.943, 3.965, 18.019], [0.434, 7.045, 23.509], [9.206, 6.977, 20.115], [3.837, 8.139, 19.75], [9.185, 0.637, 23.933], [0.512, 9.52, 18.249], [7.438, 5.57, 22.126], [2.183, 4.457, 22.416], [3.938, 3.046, 21.93], [7.357, 2.737, 15.049], [0.568, 2.937, 16.361], [8.668, 1.842, 13.539], [5.653, 4.787, 16.579], [9.862, 9.193, 15.794], [2.055, 7.762, 13.891], [3.871, 6.655, 18.16], [2.176, 9.429, 20.274], [3.94, 4.145, 18.437], [9.67, 4.512, 15.631], [0.114, 1.832, 14.492], [2.052, 0.796, 14.041], [8.018, 6.229, 15.212], [2.837, 5.27, 12.806], [3.973, 3.153, 16.32], [6.134, 7.88, 15.672], [4.147, 1.629, 17.997], [5.762, 0.17, 18.497]]}, "structure_after_r2SCAN": {"cell_angstrom": [10.5, 10.5, 29.0], "elements": "O O O O O Si Si O Si Si Si Si O O O O O O Si O O O Si O Si Si O Si Si O O O O O O Si O O O O Si O O O O Si Si Si O O O Si Si Si O O O O O O O Si O O O Si O O Si Si O O Hf Hf O Hf Hf O Hf O O O O O Hf O O O O Hf O O Hf Hf Hf Hf Hf O Hf O O Hf Hf O O O O O O O O Hf O O Hf O Hf O O O O O Hf O O Hf O O O O O Hf O O O O Hf O Hf O O O Hf O O Y Y O Tl Y O O O O O Y O O Y Tl O Y", "tags": "111000101010110100111100010011000101110011101011010100111101110001110000212121122211121111122121111122212111222222222221211111122122211121121222111111111111111111", "positions_angstrom": [[7.347, 0.636, 9.837], [1.458, 7.701, 9.83], [10.419, 8.27, 12.305], [3.056, 2.138, 5.179], [9.836, 2.84, 7.472], [6.588, 8.017, 8.429], [9.534, 6.88, 12.018], [6.633, 6.939, 7.225], [2.874, 8.235, 9.25], [5.746, 5.693, 6.737], [4.514, 5.699, 13.213], [9.728, 3.36, 5.918], [9.408, 9.661, 10.33], [4.043, 3.419, 11.54], [7.892, 8.933, 8.274], [4.879, 0.348, 10.84], [4.562, 0.267, 6.346], [6.863, 2.815, 7.412], [6.438, 7.362, 11.482], [2.005, 5.093, 10.442], [9.491, 2.463, 11.597], [6.486, 7.333, 9.869], [1.737, 2.535, 6.013], [1.404, 1.349, 7.089], [3.181, 6.99, 6.592], [0.919, 6.16, 9.851], [0.522, 5.616, 8.421], [4.098, 9.515, 7.213], [9.904, 9.805, 11.874], [4.187, 2.031, 13.885], [2.936, 9.624, 8.365], [5.341, 8.984, 8.102], [10.031, 4.957, 6.043], [0.677, 0.404, 11.848], [1.696, 6.51, 6.191], [0.415, 1.939, 11.168], [3.836, 8.401, 10.518], [1.8, 9.523, 14.976], [3.284, 7.019, 8.227], [5.412, 4.876, 8.098], [4.978, 2.898, 12.8], [0.608, 1.764, 9.564], [5.448, 6.177, 11.964], [1.871, 3.975, 6.781], [4.253, 6.874, 14.254], [6.883, 3.196, 5.817], [2.598, 4.16, 11.62], [9.804, 6.027, 14.746], [3.531, 8.483, 6.09], [1.601, 2.886, 11.834], [0.426, 2.668, 5.057], [4.446, 9.466, 11.598], [5.512, 3.273, 8.212], [0.095, 1.511, 8.044], [10.025, 6.224, 10.644], [7.957, 7.195, 12.012], [3.368, 9.614, 12.77], [9.908, 5.774, 13.125], [6.562, 4.777, 5.688], [6.281, 2.137, 12.082], [8.826, 10.288, 12.928], [8.497, 10.195, 9.102], [9.449, 0.382, 7.947], [4.343, 6.039, 6.012], [8.344, 2.953, 5.21], [6.102, 1.391, 10.585], [5.639, 2.624, 9.657], [5.858, 8.764, 12.056], [0.892, 5.282, 6.883], [4.426, 1.811, 5.97], [4.299, 2.592, 7.393], [5.72, 2.302, 5.122], [7.851, 1.897, 23.334], [0.848, 2.882, 19.684], [2.598, 0.754, 23.754], [0.918, 8.224, 19.603], [4.351, 1.904, 23.334], [6.082, 9.527, 20.064], [9.583, 0.32, 18.555], [2.595, 6.007, 23.762], [0.848, 3.157, 21.755], [9.598, 8.447, 23.703], [6.001, 7.089, 19.838], [5.251, 4.298, 13.67], [4.411, 2.838, 19.653], [6.103, 0.753, 23.757], [0.737, 4.246, 18.194], [0.442, 7.104, 15.042], [9.619, 1.756, 20.014], [7.891, 2.875, 19.616], [6.145, 1.816, 19.892], [0.846, 5.682, 21.947], [4.346, 7.157, 23.331], [2.613, 0.461, 17.963], [9.599, 9.815, 22.225], [5.928, 5.644, 18.44], [7.798, 8.129, 19.641], [2.608, 1.547, 16.147], [9.641, 5.643, 18.578], [9.642, 9.563, 20.114], [9.596, 6.005, 23.764], [0.848, 1.9, 23.334], [6.1, 9.818, 22.229], [0.605, 1.642, 17.936], [6.098, 6.009, 23.761], [2.586, 7.019, 19.812], [8.007, 1.51, 18.056], [2.529, 4.288, 20.058], [7.851, 0.432, 21.936], [6.098, 3.196, 23.709], [9.599, 3.192, 23.717], [2.598, 9.821, 22.225], [2.595, 8.448, 23.697], [0.847, 8.408, 21.744], [7.849, 7.154, 23.334], [0.847, 0.435, 21.939], [9.598, 4.564, 22.242], [7.858, 3.155, 21.755], [6.094, 8.45, 23.703], [4.162, 9.613, 17.994], [4.349, 8.409, 21.745], [2.603, 4.497, 16.344], [2.55, 5.522, 18.328], [0.806, 6.751, 18.059], [6.221, 4.332, 19.998], [7.781, 4.441, 15.964], [7.818, 6.595, 18.123], [7.853, 8.404, 21.747], [4.347, 5.682, 21.948], [2.62, 1.756, 19.54], [4.352, 0.435, 21.941], [6.098, 4.57, 22.239], [2.6, 3.195, 23.709], [8.013, 9.413, 18.11], [9.568, 4.32, 20.118], [8.217, 4.101, 17.902], [0.846, 7.156, 23.331], [9.603, 7.081, 19.938], [4.243, 8.262, 19.57], [9.597, 0.749, 23.755], [0.887, 9.638, 18.071], [7.85, 5.681, 21.948], [2.595, 4.568, 22.238], [4.35, 3.157, 21.752], [7.507, 2.852, 14.946], [0.915, 3.073, 16.247], [8.844, 1.859, 13.556], [5.956, 4.983, 16.41], [10.044, 9.302, 15.729], [2.245, 7.838, 13.944], [4.274, 6.784, 17.991], [2.576, 9.557, 20.069], [4.324, 4.264, 18.264], [9.93, 4.628, 15.578], [0.302, 1.882, 14.46], [2.237, 0.842, 14.013], [8.229, 6.312, 15.075], [2.931, 5.291, 12.79], [4.322, 3.263, 16.151], [6.226, 7.867, 15.637], [4.548, 1.751, 17.813], [6.164, 0.29, 18.308]]}, "run_times": ["melt and quench of 2 cells with the learned potential PET-MAD, 64 runs (162 atoms): 1,993 to 5,493 s each on 4 vCPUs (AMD EPYC, Intel Xeon).", "r²SCAN relaxation, 126 runs (162 atoms): 98 to 1,571 s each on 16 vCPUs (AMD EPYC, Intel Xeon).", "HSE06 single point, 3 runs (162 atoms): 834 to 1,563 s each on 16 vCPUs (Intel Xeon)."]}